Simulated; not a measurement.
{"material": "amorphous In₅₀Sn₂₇Ga₁₄Al₉ oxide", "nominal_atomic_percent": {"Al": 3.42, "Ga": 5.31, "In": 18.98, "O": 62.05, "Sn": 10.25}, "how_its_cells_were_made": "The learned potential PET-MAD-S 1.6 cooled 6 melts of about 101 atoms (starting temperature 3600 to 4400 K) at 80 to 250 K/ps, with its pressure corrected to DFT's, to 45% of their starting temperature, and then to 300 K in a few ps. VASP, in r²SCAN+rVV10 without spin, then relaxed each glass's atoms and volume at 0 K. Springs kept the hot anions from pairing. So fast a quench leaves more disorder than a real glass has, and the composition may really crystallise or unmix.", "cell": "Number 2 of 6. One cell's values scatter about the glass's.", "atoms_in_the_cell": {"Al": 3, "Ga": 6, "In": 19, "O": 62, "Sn": 10}, "structure": {"method": "A learned potential's quench, last relaxed in r²SCAN+rVV10 by our DFT code.", "cubic_cell_side_angstrom": 10.856, "positions_angstrom": {"Al": [[7.67, 9.67, 5.6], [1.04, 10.83, 10.66], [9.02, 1.28, 9.5]], "Ga": [[2.94, 4.39, 8.85], [1.95, 7.53, 5.76], [2.39, 4.15, 5.85], [5.98, 0.42, 1.15], [4.34, 4.68, 0.92], [8.35, 6.05, 10.34]], "In": [[6.01, 2.85, 9.41], [6.3, 10.05, 8.67], [9.15, 0.6, 2.76], [1.97, 6.27, 0.41], [5.31, 4.2, 6.56], [3.48, 1.65, 10.84], [1.21, 0.91, 4.84], [9.87, 7.47, 5.14], [10.69, 9.9, 7.49], [7.57, 1.8, 6.08], [5.26, 7.67, 6.21], [4.04, 8.55, 0.93], [3.86, 6.17, 3.68], [4.38, 1.13, 6.43], [0.18, 6.66, 8.5], [5.09, 2.6, 3.45], [4.45, 10.0, 3.93], [8.25, 5.15, 7.13], [7.21, 5.48, 4.07]], "O": [[5.69, 1.01, 4.68], [10.58, 2.69, 9.71], [2.22, 5.74, 4.89], [7.27, 3.88, 5.75], [3.61, 8.05, 4.87], [9.17, 1.76, 4.62], [9.84, 2.63, 1.97], [9.27, 5.52, 8.85], [0.38, 6.65, 6.49], [6.49, 6.91, 2.74], [4.94, 8.79, 9.94], [1.43, 5.38, 9.45], [5.89, 2.27, 7.4], [6.85, 6.97, 10.53], [9.26, 9.19, 6.18], [2.65, 3.7, 0.45], [9.95, 3.98, 6.36], [1.46, 1.34, 0.81], [0.51, 0.88, 6.8], [7.12, 10.77, 6.81], [10.49, 0.13, 9.6], [8.06, 6.6, 5.67], [7.37, 1.32, 1.89], [2.56, 10.75, 9.8], [8.58, 5.03, 1.02], [9.26, 7.76, 3.1], [5.37, 5.83, 5.16], [8.09, 10.53, 9.63], [7.96, 2.48, 10.27], [9.57, 5.24, 3.73], [6.38, 5.02, 8.31], [3.54, 4.99, 7.21], [5.53, 0.76, 10.24], [2.37, 8.14, 10.39], [6.57, 8.02, 7.83], [10.11, 8.46, 8.87], [4.47, 1.3, 1.86], [5.88, 3.72, 0.47], [4.44, 10.28, 7.63], [0.25, 0.03, 3.26], [2.94, 9.51, 2.42], [1.14, 3.0, 4.59], [4.24, 4.32, 2.75], [4.12, 5.54, 10.06], [3.06, 0.17, 5.09], [1.69, 8.82, 7.35], [0.82, 8.53, 4.61], [6.21, 8.91, 4.84], [3.74, 6.57, 1.6], [5.65, 9.62, 2.04], [0.49, 4.94, 1.28], [0.95, 7.21, 2.1], [1.69, 3.42, 7.46], [3.89, 2.79, 9.13], [0.25, 9.65, 0.84], [9.63, 7.23, 0.24], [3.94, 7.41, 7.86], [8.95, 1.82, 7.81], [8.36, 9.72, 1.35], [3.89, 3.01, 5.38], [7.01, 3.64, 3.12], [8.12, 10.11, 3.94]], "Sn": [[1.0, 9.1, 2.69], [10.09, 3.48, 4.38], [10.78, 2.66, 7.66], [7.74, 3.23, 1.31], [7.38, 8.64, 2.76], [3.17, 9.1, 8.73], [10.0, 6.24, 1.99], [5.48, 6.79, 9.13], [9.4, 9.22, 10.58], [0.6, 3.12, 0.63]]}}, "density": {"method": "The volume that VASP's r²SCAN+rVV10 gave after the learned potential's quench.", "known_error": "It was 4% from the measured density (root mean square) in 45 oxide glasses and dense films.", "g_per_cm3": 6.31}, "thermal_conductivity": {"method": "Calculated by the harmonic theory of Allen and Feldman, in r²SCAN+rVV10 without spin, by our plane-wave PAW DFT code. That relaxed the cell's atoms again at its volume, to 0.003 eV/Å, and found its force constants by perturbation theory, at 500 eV and Γ. They were interpolated to 4×4×4 wavevectors, with the long-ranged forces of the Born charges. A mode's diffusivity sums its couplings to the others by the heat flux, and we gave that sum's delta function a Gaussian's standard deviation of 1.1 meV, which is four spacings of the lower half of the modes. The modes have Bose–Einstein statistics, and the structure is frozen at every temperature. Anharmonicity, the long free paths of sound waves, any electrons' heat and a film's interfaces are left out.", "known_error": "It usually reads low, and it failed its check on films. For about 55 bulk oxide glasses at room temperature, it gave a median 0.8 of the measured value, and 0.65 to 1.1 for eight in ten. About a quarter of those were measured as diffusivities, which we multiplied by our own heat capacities. For 19 oxide and nitride films the median was 0.8 too, but that range was 0.5 to 1.6, and it predicted the changes between one laboratory's films no better than assuming none. In–Zn and In–Ga–Zn oxides read 0.45 to 0.75, and no oxide of Hf or Zr could be checked. Other temperatures are nearly unchecked, and the cold values can be much lower still, as Si₃N₄'s was at 100 K.", "cautions": ["Some of these results are doubtful; see the notes after them."], "at_300_k_w_per_m_k": 0.805, "along_x_y_and_z_at_300_k_w_per_m_k": [0.788, 0.8, 0.828], "by_temperature_w_per_m_k": {"100 K": 0.453, "150 K": 0.594, "200 K": 0.691, "250 K": 0.758, "300 K": 0.805, "400 K": 0.863, "500 K": 0.895, "600 K": 0.913}, "notes_on_the_results": {"cautions": ["In this cell, some interpolated modes away from Γ are imaginary, and are left out."]}}, "dielectric_response": {"method": "Perturbation theory in r²SCAN+rVV10 by our DFT code, on a shifted 2×2×2 mesh, with the ions' part from the harmonic modes at Γ. One soft mode can dominate that part in a cell.", "known_error": "These weren't themselves checked against measurements. In 356 oxide cells both constants were a median 2% above those of a method in VASP, whose static constant erred by about 25% against measured oxides. That one was 1.6 to 1.8 times too high for five of nine films with much La or Zr, and only 0.4 to 0.6 of the four highest measured constants, those of Nb₂O₅, SrTa₂O₆, LaLuO₃ and a bismuth borate.", "electronic_dielectric_constant": 4.19, "static_dielectric_constant": 16.6, "mean_born_charges_e": {"Al": 2.83, "Ga": 3.02, "In": 3.26, "O": -2.08, "Sn": 4.01}}, "notes_on_the_results": {"remarks": ["2 of the 6 melts showed Bragg peaks at first, and ended amorphous only when cooled again, faster."]}, "run_times": ["r²SCAN+rVV10 relaxation, perturbation theory with a field and Allen–Feldman sums in our DFT code (100 atoms): 609 s on 16 vCPUs (AMD EPYC)."]}